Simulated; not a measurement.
{"formula": "FeON", "space_group": "I4/mmm", "property": "band gap", "method": {"name": "HSE06, without phonons or spin–orbit coupling", "program": "dft", "known_error": "In our tests on 44 magnetic insulators of 3d metals, HSE06 missed the measured gap, mostly an edge of absorption, by 0.7 eV on average, and was usually too wide."}, "notes": ["Whether the gap is direct is judged in the zone of the magnetic cell, which is twice as large as the crystal's primitive cell and folds its bands.", "HSE06 can hold up moments and open a false gap in a compound that is really a metal, as many with one d electron or a mixed valence are.", "The remaining notes are on the crystal's structure and ground state.", "r²SCAN can choose the wrong magnetic order, or give one to a crystal that really has none."], "caution": "Some of these results are doubtful; see the notes after them.", "values": {"band_gap_eV": 1.44, "gap_type": "indirect", "least_direct_gap_eV": 1.74}, "structure": {"cell": {"a": 2.929, "c": 14.755}, "sites": [["Fe", "4e", 0, 0, 0.1663], ["O", "4e", 0, 0, 0.3119], ["N", "4e", 0, 0, 0.0387]], "relaxed_in": "r²SCAN", "starting_structure": "a calculated one from the Alexandria database"}, "ground_state": {"method": "r²SCAN", "program": "dft", "energy_above_hull_meV_per_atom": 151, "band_gap_eV": 0.35, "magnetic_order": "antiferromagnetic"}, "notes_on_the_results": {"notes": ["HSE06's state is the lower of two that were found with the d or f orbitals filled differently, by 22 meV per atom.", "The remaining notes are on the crystal's structure and ground state.", "The crystal's relaxation began in space group Fmmm with 6 atoms in the primitive cell, and ended within 0.03 Å of the higher symmetry of space group I4/mmm.", "In its magnetic order, a distortion strains the crystal by up to 0.5% and shifts atoms by up to 0.01 Å, which is averaged out in the structure that is given."]}, "run_times": {"this_property": ["HSE06 single point with band energies (12 atoms, 72 k-points, bands at 4 k-points, spin-polarised): 22 s on 16 vCPUs (AMD EPYC).", "PBEsol+U single point, 6 runs (12 atoms, 20 k-points, spin-polarised): 5 to 14 s each on 4 vCPUs (AMD EPYC), summing to 54 s.", "PBEsol+U search for the lowest filling of the orbitals (12 atoms, 20 k-points, spin-polarised, light settings): 37 s on 4 vCPUs (AMD EPYC).", "HSE06 single point with band energies (12 atoms, 72 k-points, bands at 4 k-points, spin-polarised): 4.9 min on 16 vCPUs (AMD EPYC).", "Together these used 90 vCPU-minutes."]}}